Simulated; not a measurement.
{"formula": "Y6GaP2Se3", "space_group": "C2/m", "property": "Bader charges", "method": {"name": "r²SCAN, with Bader's analysis of the density", "program": "our DFT code", "known_error": "In our tests on over 100 crystals, our DFT code's and VASP's mean charges of an element differed by 0.01 e in the median, and by about 0.3 e at most, in perchlorates, where our DFT code's match a calculation with all the electrons."}, "notes": ["Sites are numbered by element in the order of the structure's list, and are given only where an element's atoms differ by 0.05 e or more.", "A Bader charge is not an oxidation state: in a salt it's usually smaller, and in an alloy it also counts how the atoms share the space.", "Our own script averages the atoms' charges, and gives any maximum of the density on a bond between two like atoms of a non-metal or metalloid to those atoms.", "Electrons between the atoms, as in an electride, count as an atom's unless the density has a maximum there."], "values": {"mean_charges_e": {"Y": 1.76, "Ga": -2.04, "P": -2.01, "Se": -1.51}, "charges_of_unlike_sites_e": {"Y1": 1.77, "Y2": 1.82, "Y3": 1.7}, "mean_basin_volumes_Å3": {"Y": 15.9, "Ga": 33.5, "P": 31.1, "Se": 32.4}}, "structure": {"cell": {"a": 17.88, "b": 4.021, "c": 8.263, "beta": 103.99}, "sites": [["Y", "4i", 0.1633, 0, 0.0941], ["Y", "4i", 0.1716, 0, 0.5716], ["Y", "4i", 0.4965, 0, 0.753], ["Ga", "2a", 0, 0, 0], ["P", "4i", 0.3322, 0, 0.6642], ["Se", "2c", 0, 0, 0.5], ["Se", "4i", 0.3315, 0, 0.169]], "relaxed_in": "r²SCAN", "starting_structure": "a calculated one from the Alexandria database"}, "ground_state": {"method": "r²SCAN", "program": "our DFT code", "energy_above_hull_meV_per_atom": 24, "magnetic_order": "none"}, "run_times": {"this_property": ["Our DFT code, r²SCAN single point with Bader charges (12 atoms, 288 k-points): 16 s on 16 vCPUs (AMD EPYC)."]}}